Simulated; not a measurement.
{"formula": "ZrSe3", "space_group": "Cmcm", "property": "electronic permittivity and Born charges", "method": {"name": "HSE06 perturbation theory, with the ions held, on the structure from r²SCAN+rVV10", "program": "dft", "known_error": "In our tests of HSE06 on 19 crystals without moments, the electronic permittivity was typically 2% from the measured one, and at worst 35% too low."}, "notes": ["Those differ slightly, which adds to the error of any difference between the runs, and can by itself fail a check.", "The structure's stability wasn't tested in HSE06."], "caution": "Some of these results are doubtful; see the notes after them.", "structure": {"cell": {"a": 5.436, "b": 19.131, "c": 3.763}, "sites": [["Zr", "4c", 0, 0.173, 0.25], ["Se", "4c", 0, 0.7232, 0.25], ["Se", "8g", 0.2162, 0.9121, 0.25]], "relaxed_in": "r²SCAN+rVV10", "starting_structure": "a calculated one from the Alexandria database"}, "values": {"electronic_permittivity": null, "refractive_index": null, "principal_refractive_indices": null, "birefringence": null, "reflectance_below_the_gap": null, "electronic_polarisability_Å3_per_formula_unit": null, "electronic_permittivity_tensor": null, "born_charges_e": null}, "ground_state": {"method": "r²SCAN+rVV10", "program": "dft", "energy_above_hull_meV_per_atom": 6, "magnetic_order": "none"}, "notes_on_the_results": {"notes": ["The numbers that follow are only as calculated, and are too unsure to count as results. The response to a field didn't converge with the k-points of our usual mesh, and no finer one was run.", "Electronic permittivity ε∞, with the ions held: 9.09 along a, 5.79 along b and 8.90 along c, with a mean of 7.93. Well below the gap and above the vibrations, the mean gives a refractive index of 2.815, and the birefringence is 0.609. Light that passes straight through the layers has indices of 2.984 and 3.015, which differ by 0.031.", "Born charges in e, as means over directions: Zr +3.36 (principal values +1.90, +2.64 and +5.53), Se1 −1.85 (principal values −2.37, −2.13 and −1.06), Se2 −0.75 (principal values −1.58, −0.61 and −0.06).", "Where the gap without exact exchange is narrow or closed, as it is here, HSE06's electronic permittivity can be far off.", "The remaining notes are on the crystal's structure and ground state.", "The crystal lies 6 meV per atom above another structure of this formula, a measured one (COD 1538873) in space group P2_1/m.", "At its size, the gap in r²SCAN+rVV10 is typically 20 to 40% too narrow, by our tests, and can be under half the real one."]}, "run_times": {"this_property": ["HSE06 single point (8 atoms, 40 k-points): 12 s on 16 vCPUs (AMD EPYC).", "HSE06 DFPT permittivity and Born charges with their ground state (8 atoms, 40 k-points): 16 min on 16 vCPUs (AMD EPYC).", "r²SCAN DFPT permittivity and Born charges with their ground state (8 atoms, 40 k-points): 3.2 min on 4 vCPUs (AMD EPYC).", "r²SCAN DFPT permittivity and Born charges with their ground state (8 atoms, 120 k-points, 576-point k-mesh for the density and further k-points of its own for the field's response): 2.0 min on 16 vCPUs (AMD EPYC).", "Together these used 5.1 vCPU-hours."]}}